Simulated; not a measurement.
{"material": "amorphous SiO₂/largely crystalline HfO₂ with an oxide layer of 50% Rb and 50% Tb", "family": "dipole layers between amorphous silica and largely crystalline hafnia", "design": {"dopant": "Rb", "codopant": "Tb", "share": 50}, "added_cations_1e14_per_cm2": {"Rb": 3.63, "Tb": 3.63}, "method": "Learned potentials made this structure. NEP89 quenched the two films, and PET-MAD relaxed them, and then, with every mass set to 25 u, melted the middle of the stack at 5000 K, held it at 3200 K for 4.5 ps, cooled it to 1400 K in 9 ps and then to 100 K, and relaxed it. r²SCAN in our DFT code at 500 eV (PAW, Γ point, dipole correction) then relaxed it for up to 12 steps, towards 0.12 eV/Å. Atoms tagged 0 stayed where the potentials put them, and those tagged 2 moved as one body. The undoped stacks' and crystalline oxides' values were calculated beforehand in our DFT code, with the same PAW files. A threshold shift is the vacuum step of a blank, which is the same stack with a layer of HfO₂, less this stack's. The learned potential is poor for open 4f shells, so it melted Y in place of Tb, and only the DFT relaxation tells the two apart. There Tb is trivalent, with its 4f electrons held in the core, so their levels are left out of the gap.", "check_against_measurements": "This method missed its check: for six elements, differences between mean shifts were 0.32 V off, where 0.25 was allowed and predicting no change gives 0.44. That supports a large change's direction, and not its size. The other quantities are unchecked. No measured shift was compared for Rb. No measured shift was compared for Tb.", "limits": "There is no silicon channel, gate metal or fixed charge, and the layer was put at the interface by hand. The potentials have no explicit long-range electrostatics. PET-MAD's energies favour large dipoles more than r²SCAN's do, so it probably exaggerates differences between layers. The slab's free faces can set its gap. The melt's height is fixed by an assumed volume for each oxide, which the added thickness mostly repeats.", "note": "This is one small glass. Its step scatters from glass to glass by 0.6 to 1.2 V, depending on the layer, so only the mean of many is a prediction. A state's shares are as our DFT code divides it among the atoms, and another division would give other shares.", "caution": "Some of these results are doubtful; see the notes after them.", "zero_of_the_shifts": "The blank only adds HfO₂ to HfO₂, which should shift nothing, yet its vacuum step lies 0.26 ± 0.05 V from that of the stack with no layer, for an unknown cause. So the zero of these shifts is unsure by about that much, and those from the blank were mostly more negative than the measured ones.", "threshold_shift_of_all_cells_V": {"mean": -1.155, "standard_error": 0.095, "cells": 125, "mean_from_the_stack_with_no_layer": -0.887}, "r2SCAN": {"vacuum_step_hafnia_less_silica_eV": 0.523, "slab_gap_eV": 3.158, "highest_filled_state_shares": {"Si": 0.02, "O": 0.94, "Hf": 0.0, "Tb": 0.02, "Rb": 0.02}, "lowest_empty_state_shares": {"Si": 0.31, "O": 0.66, "Hf": 0.0, "Tb": 0.01, "Rb": 0.03}, "threshold_shift_V": -1.896, "largest_force_left_eV_per_angstrom": 0.11, "dopants": {"Rb": {"effective_coordination_number": 5.12, "oxygen_bond_angstrom": 3.014, "share_of_its_oxygens_on_Si": 0.63, "share_of_its_oxygens_on_Hf": 0.53}, "Tb": {"effective_coordination_number": 5.94, "oxygen_bond_angstrom": 2.284, "share_of_its_oxygens_on_Si": 0.18, "share_of_its_oxygens_on_Hf": 0.88}}, "Si_O_Si_bridges": 43, "oxygens_on_one_Si": 9, "O_O_bonds": 0}, "structure_from_the_learned_potentials": {"cell_angstrom": [10.5, 10.5, 29.0], "elements": "Si Si Si O Si O Si O O O O Si Si Si Si O O Si O Si Si O O Si O Si O O Si O O Si O Si O Si Si O Si Si Si O O O O O O O O Si O O O O Si O O O O O O O O O O O O O O O O O O Hf Hf O O O O O O O O O Hf O O O O O O O O Hf O O O Hf O Hf O O Hf O Hf Hf Hf O O O Hf O O Hf Hf O O Hf O O Hf Hf O O O Hf Hf O O Hf Hf O Hf O O O O Hf Hf O O Hf O O O O Tb O Rb Rb O Rb Rb Tb Tb O O O Tb O", "tags": "1011110001110111010111011010011010000100011100000101010010010000010101112111121121112221222121112212112211222222221122221121211112112121121212211111111111111111", "positions_angstrom": [[2.731, 6.145, 11.218], [4.583, 10.281, 5.992], [5.596, 5.753, 10.949], [0.719, 0.564, 10.638], [1.028, 8.555, 11.677], [8.148, 4.066, 9.991], [7.96, 3.932, 8.378], [3.571, 0.845, 5.234], [2.392, 4.998, 7.496], [0.956, 3.293, 13.19], [5.803, 6.69, 9.614], [6.808, 8.636, 14.598], [2.43, 1.911, 5.751], [2.084, 2.076, 13.538], [5.407, 2.694, 10.218], [3.166, 0.68, 9.742], [4.439, 0.126, 7.595], [0.558, 4.024, 11.802], [9.932, 1.533, 7.25], [8.467, 5.34, 10.995], [9.926, 1.492, 10.819], [4.278, 6.178, 11.804], [4.771, 2.489, 8.773], [2.271, 0.513, 11.065], [5.246, 4.221, 10.544], [3.667, 1.329, 8.397], [3.008, 6.53, 9.661], [2.744, 3.464, 5.323], [8.448, 7.494, 6.549], [8.038, 9.813, 14.323], [2.759, 1.7, 12.037], [3.612, 7.319, 6.279], [1.752, 7.127, 12.033], [7.721, 10.218, 5.811], [0.664, 5.128, 5.63], [2.115, 6.365, 8.328], [6.062, 6.389, 8.018], [0.048, 2.982, 10.661], [2.249, 4.91, 5.871], [8.604, 1.15, 8.104], [9.87, 1.815, 5.647], [1.94, 4.728, 11.287], [0.257, 8.393, 10.208], [8.799, 6.648, 10.095], [9.361, 3.34, 5.309], [0.924, 1.578, 5.182], [7.606, 2.42, 7.919], [9.434, 7.773, 7.827], [8.337, 8.736, 5.509], [10.022, 7.311, 9.26], [4.711, 6.505, 7.158], [5.996, 1.61, 11.105], [7.852, 10.403, 7.423], [9.189, 1.282, 12.226], [9.651, 4.77, 6.053], [9.295, 4.494, 7.626], [0.612, 6.198, 8.873], [6.132, 10.405, 5.465], [3.072, 6.178, 5.223], [7.034, 5.698, 11.713], [4.128, 8.732, 5.693], [7.008, 7.414, 7.243], [8.808, 6.131, 5.719], [6.715, 4.896, 8.007], [2.352, 7.602, 7.289], [10.49, 9.028, 12.779], [8.712, 0.802, 5.067], [2.386, 9.491, 11.579], [2.51, 1.845, 7.378], [8.899, 0.985, 9.662], [7.562, 7.212, 14.5], [9.737, 5.011, 11.954], [8.658, 1.671, 23.859], [3.056, 6.906, 19.698], [8.273, 10.447, 19.873], [4.439, 6.904, 18.145], [2.002, 5.169, 19.884], [8.628, 3.422, 21.905], [9.497, 3.15, 18.213], [9.792, 5.074, 20.221], [0.974, 8.657, 23.933], [9.797, 8.674, 16.628], [4.527, 5.186, 20.222], [1.572, 6.907, 18.068], [4.783, 5.159, 22.389], [8.662, 8.663, 23.869], [8.626, 10.41, 21.913], [1.57, 10.438, 18.154], [5.903, 3.412, 22.093], [3.413, 1.664, 23.871], [8.631, 6.921, 21.904], [4.506, 8.647, 20.206], [0.658, 6.915, 22.104], [3.172, 3.453, 19.728], [4.458, 1.662, 20.199], [10.032, 5.124, 16.496], [3.414, 8.654, 23.859], [7.372, 6.912, 23.485], [1.596, 3.381, 18.165], [10.038, 5.167, 22.39], [7.241, 1.818, 19.802], [7.022, 4.804, 16.836], [7.367, 3.417, 23.485], [3.379, 6.893, 21.911], [8.249, 6.935, 19.872], [3.081, 10.369, 19.728], [10.038, 8.662, 22.402], [3.373, 10.416, 21.914], [3.374, 3.403, 21.905], [3.412, 5.15, 23.865], [10.039, 1.665, 22.397], [0.972, 1.665, 23.928], [0.969, 5.165, 23.923], [7.37, 10.414, 23.493], [5.74, 8.669, 18.518], [6.554, 8.848, 16.252], [0.651, 3.415, 22.107], [2.123, 10.41, 23.503], [6.223, 8.66, 23.917], [0.652, 10.412, 22.119], [0.544, 1.653, 18.68], [5.749, 5.286, 18.338], [6.217, 5.163, 23.914], [1.258, 0.731, 13.889], [8.659, 5.171, 23.856], [0.419, 5.194, 18.404], [8.424, 3.396, 19.896], [9.488, 1.423, 15.362], [7.212, 5.028, 19.757], [2.122, 6.906, 23.496], [0.343, 8.667, 18.381], [1.974, 8.638, 19.9], [4.782, 1.664, 22.395], [9.715, 8.73, 20.177], [6.22, 1.67, 23.918], [9.796, 1.69, 20.336], [6.952, 10.283, 18.339], [4.79, 8.658, 22.392], [9.812, 0.211, 13.766], [5.898, 10.414, 22.109], [9.562, 0.145, 18.341], [2.122, 3.411, 23.494], [5.904, 6.909, 22.094], [4.536, 3.601, 18.156], [7.157, 8.649, 20.128], [9.588, 6.859, 18.447], [8.602, 3.329, 16.221], [1.995, 1.663, 20.038], [2.629, 4.842, 15.652], [3.199, 9.668, 15.444], [3.202, 2.492, 14.547], [6.658, 9.39, 11.194], [5.705, 1.49, 13.89], [8.46, 6.787, 16.413], [5.644, 1.602, 18.229], [7.015, 1.86, 16.548], [6.993, 7.047, 18.213], [4.34, 10.237, 18.125], [8.232, 10.43, 16.515], [5.568, 9.07, 13.719]]}, "structure_after_r2SCAN": {"cell_angstrom": [10.5, 10.5, 29.0], "elements": "Si Si Si O Si O Si O O O O Si Si Si Si O O Si O Si Si O O Si O Si O O Si O O Si O Si O Si Si O Si Si Si O O O O O O O O Si O O O O Si O O O O O O O O O O O O O O O O O O Hf Hf O O O O O O O O O Hf O O O O O O O O Hf O O O Hf O Hf O O Hf O Hf Hf Hf O O O Hf O O Hf Hf O O Hf O O Hf Hf O O O Hf Hf O O Hf Hf O Hf O O O O Hf Hf O O Hf O O O O Tb O Rb Rb O Rb Rb Tb Tb O O O Tb O", "tags": "1011110001110111010111011010011010000100011100000101010010010000010101112111121121112221222121112212112211222222221122221121211112112121121212211111111111111111", "positions_angstrom": [[2.716, 6.136, 11.223], [4.583, 10.281, 5.992], [5.583, 5.742, 10.954], [0.72, 0.563, 10.601], [0.998, 8.552, 11.687], [8.146, 4.059, 9.987], [7.96, 3.932, 8.378], [3.571, 0.845, 5.234], [2.392, 4.998, 7.496], [0.934, 3.267, 13.179], [5.796, 6.67, 9.612], [6.73, 8.69, 14.606], [2.43, 1.911, 5.751], [2.062, 2.059, 13.553], [5.404, 2.68, 10.225], [3.159, 0.688, 9.74], [4.439, 0.126, 7.595], [0.547, 4.007, 11.802], [9.932, 1.533, 7.25], [8.458, 5.328, 10.997], [9.926, 1.476, 10.822], [4.262, 6.159, 11.804], [4.771, 2.489, 8.773], [2.26, 0.505, 11.063], [5.237, 4.205, 10.558], [3.667, 1.329, 8.397], [2.997, 6.526, 9.663], [2.744, 3.464, 5.323], [8.448, 7.494, 6.549], [7.981, 9.851, 14.296], [2.74, 1.678, 12.052], [3.612, 7.319, 6.279], [1.724, 7.119, 12.016], [7.721, 10.218, 5.811], [0.664, 5.128, 5.63], [2.115, 6.365, 8.328], [6.062, 6.389, 8.018], [0.036, 2.972, 10.655], [2.249, 4.91, 5.871], [8.604, 1.15, 8.104], [9.87, 1.815, 5.647], [1.918, 4.722, 11.274], [0.231, 8.392, 10.208], [8.792, 6.623, 10.08], [9.361, 3.34, 5.309], [0.924, 1.578, 5.182], [7.606, 2.42, 7.919], [9.434, 7.773, 7.827], [8.337, 8.736, 5.509], [10.016, 7.302, 9.262], [4.711, 6.505, 7.158], [6.028, 1.593, 11.083], [7.852, 10.403, 7.423], [9.187, 1.241, 12.218], [9.651, 4.77, 6.053], [9.295, 4.494, 7.626], [0.608, 6.197, 8.859], [6.132, 10.405, 5.465], [3.072, 6.178, 5.223], [7.026, 5.683, 11.714], [4.128, 8.732, 5.693], [7.008, 7.414, 7.243], [8.808, 6.131, 5.719], [6.715, 4.896, 8.007], [2.352, 7.602, 7.289], [10.456, 9.023, 12.781], [8.712, 0.802, 5.067], [2.357, 9.478, 11.562], [2.51, 1.845, 7.378], [8.903, 0.975, 9.654], [7.463, 7.259, 14.49], [9.718, 4.99, 11.962], [8.548, 1.799, 23.896], [2.959, 7.035, 19.741], [8.176, 10.585, 19.908], [4.358, 7.036, 18.192], [1.903, 5.296, 19.92], [8.518, 3.55, 21.942], [9.402, 3.253, 18.235], [9.698, 5.19, 20.244], [0.863, 8.785, 23.97], [9.754, 8.789, 16.624], [4.426, 5.32, 20.253], [1.5, 7.034, 18.102], [4.672, 5.287, 22.426], [8.551, 8.791, 23.906], [8.515, 10.538, 21.95], [1.49, 10.573, 18.19], [5.792, 3.54, 22.13], [3.302, 1.792, 23.908], [8.52, 7.049, 21.94], [4.393, 8.776, 20.251], [0.548, 7.043, 22.14], [3.077, 3.574, 19.768], [4.345, 1.787, 20.212], [9.965, 5.248, 16.539], [3.303, 8.782, 23.896], [7.262, 7.04, 23.522], [1.515, 3.502, 18.201], [9.928, 5.295, 22.427], [7.139, 1.959, 19.792], [6.964, 4.904, 16.925], [7.256, 3.545, 23.522], [3.268, 7.021, 21.948], [8.164, 7.075, 19.914], [2.984, 10.506, 19.768], [9.928, 8.79, 22.439], [3.262, 10.544, 21.951], [3.263, 3.531, 21.942], [3.301, 5.278, 23.902], [9.928, 1.793, 22.434], [0.861, 1.793, 23.964], [0.858, 5.293, 23.96], [7.259, 10.542, 23.53], [5.644, 8.79, 18.6], [6.491, 8.938, 16.241], [0.54, 3.543, 22.144], [2.013, 10.538, 23.539], [6.112, 8.788, 23.954], [0.541, 10.54, 22.156], [0.453, 1.776, 18.719], [5.667, 5.421, 18.412], [6.107, 5.291, 23.951], [1.238, 0.715, 13.902], [8.548, 5.299, 23.893], [0.336, 5.333, 18.452], [8.333, 3.525, 19.935], [9.426, 1.489, 15.325], [7.121, 5.162, 19.819], [2.011, 7.034, 23.533], [0.26, 8.796, 18.427], [1.864, 8.767, 19.93], [4.671, 1.792, 22.432], [9.606, 8.86, 20.206], [6.109, 1.798, 23.955], [9.684, 1.817, 20.364], [6.866, 10.389, 18.363], [4.679, 8.786, 22.429], [9.779, 0.222, 13.821], [5.787, 10.542, 22.145], [9.475, 0.257, 18.372], [2.012, 3.539, 23.531], [5.794, 7.037, 22.131], [4.441, 3.749, 18.184], [7.051, 8.78, 20.186], [9.516, 6.996, 18.488], [8.53, 3.44, 16.24], [1.88, 1.792, 20.087], [2.68, 4.788, 15.838], [3.188, 9.624, 15.494], [3.169, 2.5, 14.562], [6.966, 9.398, 11.366], [5.671, 1.525, 13.892], [8.386, 6.894, 16.448], [5.548, 1.726, 18.23], [6.934, 1.951, 16.523], [6.912, 7.182, 18.254], [4.254, 10.348, 18.16], [8.143, 10.527, 16.539], [5.5, 9.122, 13.709]]}, "notes_on_the_results": {"known_limit": "Where our DFT code holds a lanthanide's 4f shell in the core, it uses pslibrary's PAW files with an added f projector. That projector was set by agreement with VASP, so a repeat in VASP isn't wholly independent. "}, "run_times": ["melt and quench of 2 cells with the learned potential PET-MAD, 64 runs (160 atoms): 2,003 to 4,885 s each on 4 vCPUs (AMD EPYC, Intel Xeon).", "r²SCAN relaxation in our DFT code, 125 runs (160 atoms): 117 to 984 s each on 16 vCPUs (AMD EPYC, Intel Xeon).", "HSE06 single point in our DFT code, 4 runs (160 atoms): 508 to 634 s each on 16 vCPUs (AMD EPYC)."]}